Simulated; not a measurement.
{"formula": "YSnF7", "space_group": "P2_1", "property": "band gap under pressure", "method": {"name": "r²SCAN, from cells of slightly less and more volume with the shape and atoms relaxed, at 0 K", "program": "dft", "known_error": "In our tests of r²SCAN on nine mostly stiff crystals without moments, the gap's dE/d ln V was on average 1.0 eV from the measured one and its dE/dP 7 meV per GPa, though a soft crystal's error per GPa can be many times that."}, "notes": ["The slopes leave out spin–orbit coupling, which can change them.", "The remaining notes are on the crystal's structure and ground state.", "A real form can lie above another if it is made at high pressure or temperature. DFT can also misrank two forms, as r²SCAN puts rutile above anatase, and hcp Co above bcc.", "The gap of a halide in r²SCAN is typically 25 to 35% too narrow, by our tests."], "caution": "Some of these results are doubtful; see the notes after them.", "values": {"gap_slope_with_pressure_meV_per_GPa": null, "gap_slope_with_log_volume_eV": null, "least_direct_gap_slope_with_log_volume_eV": null, "hydrostatic_bulk_modulus_GPa": null}, "structure": {"cell": {"a": 5.962, "b": 5.676, "c": 8.132, "beta": 102.7}, "sites": [["Y", "2a", 0.1565, 0, 0.1882], ["Sn", "2a", 0.3121, 0.0086, 0.7257], ["F", "2a", 0.0395, 0.7011, 0.0199], ["F", "2a", 0.0534, 0.7873, 0.7064], ["F", "2a", 0.1092, 0.2877, 0.7086], ["F", "2a", 0.2657, 0.0018, 0.4796], ["F", "2a", 0.3693, 0.0091, 0.9731], ["F", "2a", 0.4331, 0.7316, 0.2678], ["F", "2a", 0.4561, 0.2548, 0.2595]], "relaxed_in": "r²SCAN", "starting_structure": "a calculated one from the Alexandria database"}, "ground_state": {"method": "r²SCAN", "program": "dft", "energy_above_hull_meV_per_atom": 8, "band_gap_eV": 6.06, "band_gap_with_spin_orbit_eV": 6.06, "magnetic_order": "none"}, "notes_on_the_results": {"notes": ["Under pressure the structure rearranges, with atoms moving by up to 0.20 Å, so the numbers that follow may be far off, and don't count as results. With 2% less and more volume (steps of 0.02 in ln V), and the shape and atoms relaxed, the pressure changes by +0.60 and −0.95 GPa, which is a bulk modulus of 38.7 GPa. Each 1% of volume changes a by 0.21%, b by 0.63% and c by 0.26%, and the angles too. The r²SCAN gap changes by +34 meV when squeezed and by −101 meV when stretched. Those make no single slope. The squeezed side alone gives a dE/d ln V of −1.70 eV and the stretched side −5.03, and neither counts as a result. The least direct gap changes by +37 meV when squeezed and by −101 meV when stretched. Those make no single slope. The squeezed side alone gives a dE/d ln V of −1.85 eV and the stretched side −5.03, and neither counts as a result.", "Its elastic constants didn't settle whether the structure is mechanically stable, and these results are for it with its symmetry kept.", "The remaining notes are on the crystal's structure and ground state.", "The crystal lies 8 meV per atom above another structure of this formula, one from the Materials Project in space group P2_1/c."]}, "run_times": {"this_property": ["r²SCAN relaxation in a fixed cell, 9 runs (18 atoms, 160 k-points): from 27 s (1 step) to 81 s (5 steps) on 16 vCPUs (Intel Xeon), summing to 8.2 min.", "r²SCAN single point with band energies, 3 runs (18 atoms, 36 k-points): from 14 s (bands at 59 k-points) to 24 s (bands at 60 k-points) on 16 vCPUs (Intel Xeon), summing to 53 s.", "Together these used 2.4 vCPU-hours."]}}